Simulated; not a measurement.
{"formula": "InTeS2", "space_group": "R-3m", "property": "orbital make-up of the electronic states", "method": {"name": "r²SCAN+rVV10, with Löwdin's projections of the states", "program": "our DFT code", "known_error": "In our tests on 61 crystals, our DFT code and VASP agreed within 0.05 eV on a centre and 1 point on a share nine times in ten, but another choice of orbitals often changes a share by 10 to 60% of itself, and typically moves a centre by 0.1 eV, or by 0.3 for an early metal's d and 0.7 for a metal's p."}, "notes": ["Our DFT code projects the states on free atoms' orbitals, made orthogonal by Löwdin's method, and our own script averages over energy, so counts and shares are approximate.", "A shell's centre is the mean energy of the middle 80% of its filled states, over all its element's atoms, and its marks are the means around their 10% and 90% points. Its count includes its share of the bonds, so a formally empty shell has one too.", "Energies are from the Fermi level, and states are counted down to −17 eV. A shell may have gaps between its marks, so its centre is a mean and needn't be a level. Weight in a distant band can pull a mark far out, and the centre too.", "Densities of states are of both spins, and are converged to about 5%, except beside narrow peaks and in dips. Those at the Fermi level are averaged over about 0.1 eV, so beside a steep edge they take in its tail.", "The rest of the states lies in shells that aren't named, such as most elements' outer s, or in no orbital, as between the atoms.", "These states are calculated without spin–orbit coupling, which would split In 5p and Te 5p."], "structure": {"cell": {"a": 3.785, "c": 24.329}, "sites": [["In", "3a", 0, 0, 0], ["Te", "3b", 0, 0, 0.5], ["S", "6c", 0, 0, 0.3922]], "relaxed_in": "r²SCAN+rVV10", "starting_structure": "a calculated one from the Alexandria database"}, "values": {"filled_shells": {"In 5s": {"electrons_per_atom": 0.9, "centre_eV": -7.36, "lower_mark_eV": -14.3, "upper_mark_eV": -4.0}, "In 5p": {"electrons_per_atom": 1.6, "centre_eV": null, "lower_mark_eV": null, "upper_mark_eV": -3.0}, "Te 5s": {"electrons_per_atom": 2.0, "centre_eV": -11.03, "lower_mark_eV": -13.7, "upper_mark_eV": -6.0}, "Te 5p": {"electrons_per_atom": 3.8, "centre_eV": -2.73, "lower_mark_eV": -6.7, "upper_mark_eV": -0.4}, "S 3p": {"electrons_per_atom": 4.6, "centre_eV": -3.84, "lower_mark_eV": -7.0, "upper_mark_eV": -2.0}}, "states_at_the_fermi_level_per_eV_per_atom": 0.33, "mean_states_per_eV_per_atom_in_ranges_from_the_fermi_level": {"−1.5 to 0 eV": 0.23, "−0.3 to 0 eV": 0.31, "0 to 0.3 eV": 0.33, "0 to 1.5 eV": 0.28}, "shares_at_the_fermi_level_percent": {"Te 5p": 85, "S 3p": 9, "In 5p": 2, "In 5s": 1, "the rest": 3}, "states_at_the_fermi_level_per_eV_per_atom_of_its_element": {"In 5s": 0.018, "In 5p": 0.026, "Te 5s": 0.003, "Te 5p": 1.13, "S 3p": 0.06}}, "ground_state": {"method": "r²SCAN+rVV10", "program": "our DFT code", "energy_above_hull_meV_per_atom": 86, "magnetic_order": "none"}, "notes_on_the_results": {"notes": ["Part of In 5p lies far down, among the s bands, which pull its lower mark down to −14.5 eV, and can pull its centre too, which comes out at −7.60 eV, so neither is given as a value.", "Within 1.5 eV of the Fermi level the density of states, per eV and atom and averaged over about 0.1 eV, is highest (0.34) at +0.10 eV. Within 1.5 eV of the Fermi level it is lowest (0.20) at −1.10 eV."]}, "run_times": {"this_property": ["Our DFT code, r²SCAN+rVV10 single point with density of states (4 atoms, 11×11×11 k-mesh, 20×20×20 k-mesh for the density of states): 14 s on 16 vCPUs (AMD EPYC)."]}}